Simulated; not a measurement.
{"formula": "ZnNiGe2O6", "space_group": "P2_1/c", "property": "orbital make-up of the electronic states", "method": {"name": "r²SCAN+U (U = 2.4 eV on Ni), with Löwdin's projections of the states", "program": "our DFT code", "known_error": "In our tests on eleven compounds of Cr to Ni, VASP's U, which acts on other orbitals than our DFT code's, gave the d states 1 to 9 points more of the valence edge, in one made the lowest empty state another band's, and moved the d states' centre up by up to 0.4 eV and the anion's p down by up to 0.6 in the five where those were compared, while another choice of orbitals often changes a share by 10 to 60% of itself."}, "notes": ["Our DFT code projects the states on free atoms' orbitals, made orthogonal by Löwdin's method, and our own script averages over energy, so counts and shares are approximate.", "A shell's centre is the mean energy of the middle 80% of its filled states, over all its element's atoms, and its marks are the means around their 10% and 90% points. Its count includes its share of the bonds, so a formally empty shell has one too.", "What a shell has below the lowest energy that is counted, as in the 2s bands of N, O and F, is left out, so its count can be short.", "In our tests against measurement (in arXiv:1505.05245 and arXiv:2007.11150), r²SCAN put the d states of Zn and Cd 1.6 to 3.2 eV too high.", "Energies are from the valence-band top, and states are counted down to −12 eV, or −17 for Zn 3d and Ge 4s. A shell may have gaps between its marks, so its centre is a mean and needn't be a level. Weight in a distant band can pull a mark far out, and the centre too.", "The U lowers the filled states of the shell that it acts on and raises the empty ones, so these figures depend on its size.", "The shares of the highest filled and the lowest empty state are means over any states that are degenerate with them. Those within 0.3 eV can differ, since a flatter band nearby can outweigh that state.", "The remaining notes are on the crystal's structure and ground state.", "In our tests on oxides of divalent Mn or Ni, the gap in r²SCAN with a U was mostly too narrow, by up to 1.8 eV.", "r²SCAN+U can choose the wrong magnetic order, or give one to a crystal that really has none."], "caution": "Some of these results are doubtful; see the notes after them.", "values": {"filled_shells": {"Zn 3d": {"electrons_per_atom": 9.9, "centre_eV": -4.34, "lower_mark_eV": -5.4, "upper_mark_eV": -2.3}, "Ni 3d": {"electrons_per_atom": 8.2, "centre_eV": -2.23, "lower_mark_eV": -5.0, "upper_mark_eV": -0.6}, "Ge 4s": {"electrons_per_atom": 0.5, "centre_eV": -7.85, "lower_mark_eV": -8.9, "upper_mark_eV": -4.6}, "Ge 4p": {"electrons_per_atom": 1.0, "centre_eV": -4.73, "lower_mark_eV": -6.6, "upper_mark_eV": -2.0}, "O 2p": {"electrons_per_atom": 5.1, "centre_eV": -3.09, "lower_mark_eV": -6.4, "upper_mark_eV": -0.7}}, "shares_within_0.3_eV_of_the_valence_band_top_percent": {"O 2p": 71, "Ni 3d": 22, "Zn 3d": 4, "Ge 4p": 1, "the rest": 2}, "shares_within_0.3_eV_of_the_conduction_band_bottom_percent": {"Ge 4s": 29, "O 2p": 10, "Ge 4p": 2, "the rest": 58}, "shares_of_the_highest_filled_state_percent": {"O 2p": 72, "Ni 3d": 22, "Zn 3d": 3, "Ge 4p": 1, "the rest": 2}, "shares_of_the_lowest_empty_state_percent": {"Ge 4s": 29, "O 2p": 7, "Ge 4p": 1, "the rest": 62}}, "structure": {"cell": {"a": 9.62, "b": 9.019, "c": 5.367, "beta": 102.84}, "sites": [["Zn", "4e", 0.2437, -0.0026, 0.4546], ["Ni", "4e", 0.247, 0.1583, 0.9626], ["Ge", "4e", 0.0579, 0.6618, 0.3262], ["Ge", "4e", 0.4552, 0.6568, 0.7464], ["O", "4e", 0.1128, 0.6817, 0.6656], ["O", "4e", 0.129, 0.1653, 0.243], ["O", "4e", 0.1394, 0.5083, 0.2323], ["O", "4e", 0.3594, 0.1645, 0.6825], ["O", "4e", 0.3749, 0.015, 0.2045], ["O", "4e", 0.3818, 0.7138, 1.0074]], "relaxed_in": "r²SCAN+U (U = 2.4 eV on Ni)", "starting_structure": "a calculated one from the Materials Project"}, "ground_state": {"method": "r²SCAN+U", "program": "our DFT code", "energy_above_hull_meV_per_atom": 53, "magnetic_order": "antiferromagnetic"}, "notes_on_the_results": {"notes": ["The rest of the states lies in shells that aren't named, such as most elements' outer s, or in no orbital, as between the atoms. At the conduction-band bottom it is so large that the named shells are a poor description. Most metals' empty p shells aren't projected on, so their neighbours' counts and shares take in part of that weight.", "The remaining notes are on the crystal's structure and ground state.", "Another structure of this formula, one from the Materials Project in space group C2/c, lies 6 meV per atom below the crystal."]}, "run_times": {"this_property": ["Our DFT code, r²SCAN+U single point with density of states (40 atoms, 45 k-points, 396-point k-mesh for the density of states, spin-polarised): 6.7 min on 16 vCPUs (AMD EPYC)."]}}